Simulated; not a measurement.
{"formula": "CuCdAlTe3", "space_group": "Cm", "property": "point defect", "of": {"defect": "Te vacancy", "site": ["Te", "2a", 0.8347, 0, 0.606]}, "method": {"name": "DD-RSH-CAM supercell at one k-point, with the atoms held where r²SCAN+rVV10 left them after a search in PBEsol, and corrected for its size", "program": "VASP 6.6.1, with our DFT code for the band gap and the permittivities, and pydefect 0.10.1 for the correction", "known_error": "Seven anion vacancies' levels were 0.2 eV from measured ones on average."}, "notes": ["Charges from +2 to −4 were calculated, in a supercell of 48 atoms whose images lie 10.7 Å apart. There, at one mean-value k-point, away from Γ, VASP relaxed 22 defect structures with PBEsol, and then, with r²SCAN+rVV10, the best at each charge that the defect held. A relaxation stops, often at its first step in the second functional, once it is predicted to gain under 4 meV more in the first or 8 meV in the second, and that gain is counted. One that runs out of steps may have up to 50 meV left. The size correction (after Kumagai and Oba) uses a static permittivity of 10.5 to 10.7 by axis. Of three sites it is on the one that is lowest at a charge of +2, by 0.06 and 0.20 eV in PBEsol. Its other charges were started only there, and on another site its levels may differ.", "Only the nearest neighbours are listed, so longer bonds may be left out.", "The remaining notes are on the crystal's structure and ground state.", "r²SCAN+rVV10 puts Cu's and Ag's filled d levels too high, so such a compound's gap is typically 0.6 to 1.1 eV too narrow, and can close."], "caution": "Some of these results are doubtful; see the notes after them.", "values": {"host_band_gap_eV": 1.89, "stable_charges": [2, 0, -1, -2], "transition_levels": [{"charges": "+2/0", "above_valence_band_eV": 0.28, "below_conduction_band_eV": 1.6}, {"charges": "0/-1", "above_valence_band_eV": 1.45, "below_conduction_band_eV": 0.43}, {"charges": "-1/-2", "above_valence_band_eV": 1.56, "below_conduction_band_eV": 0.33}]}, "structure": {"cell": {"a": 14.451, "b": 4.342, "c": 6.21, "beta": 115.33}, "sites": [["Cu", "2a", 0, 0, 0], ["Cd", "2a", 0.3326, 0, 0.3168], ["Al", "2a", 0.6598, 0, 0.6341], ["Te", "2a", 0.1513, 0, 0.8802], ["Te", "2a", 0.5046, 0, 0.2199], ["Te", "2a", 0.8347, 0, 0.606]], "relaxed_in": "r²SCAN+rVV10", "starting_structure": "a calculated one, made by putting other elements into a structure from the Materials Project or the Crystallography Open Database and relaxing it with the learned potential PET-OMat"}, "ground_state": {"method": "r²SCAN+rVV10", "program": "our DFT code", "energy_above_hull_meV_per_atom": 16, "magnetic_order": "none"}, "repeats": [{"of": "the study of a defect in DD-RSH-CAM", "report": ["Our DFT code repeated one DD-RSH-CAM run for each charge that counts, on the structure that was picked from VASP's runs, with its own PAW files. Counting from the valence-band top, it has (+2/0) at 0.22 eV (0.28 eV); (0/−1) at 1.46 eV (1.45 eV); (−1/−2) at 1.54 eV (1.56 eV). VASP's values are in brackets. The gap, the step from the supercell's k-point to the true valence-band top and the permittivity weren't repeated. Our DFT code's orbitals weren't examined, so VASP's runs decide which states count."], "run_times": {"this_calculation": ["Our DFT code, DD-RSH-CAM single point, 6 runs (1 k-point): from 5.7 min (47 atoms, charged cell) to 15 min (47 atoms, spin-polarised, charged cell) on 16 vCPUs (AMD EPYC), summing to 55 min.", "pydefect, finite-size charge corrections, 4 runs: 2 to 3 s each on 4 vCPUs (Intel Xeon), summing to 10 s.", "Our DFT code, r²SCAN+rVV10 single point with band energies (6 atoms, 135 k-points, bands at 26 k-points): 19 s on 4 vCPUs (AMD EPYC).", "Together these used 15 vCPU-hours."]}}], "notes_on_the_results": {"notes": ["VASP then ran DD-RSH-CAM on five of the defect's structures and on the perfect cell, with the atoms held. Those are the states that were stable in r²SCAN or might become so, and the hybrid hasn't tested any other charge. The valence-band top is the perfect cell's highest level, moved by r²SCAN's step from its k-point to the true top, and the gap of 1.9 eV is DD-RSH-CAM's by our DFT code. These values leave out spin–orbit coupling, which narrows the ground state's gap by 0.10 eV. DD-RSH-CAM's share of exact exchange falls from 100% at short range to 12% at long range, which is the inverse of the crystal's electronic permittivity, and is half way between at 0.4 Å. In our tests DD-RSH-CAM gives Cu₂O its measured gap, but makes those of CuCl, CuBr and CuI 0.5 to 0.8 eV too wide.", "As the Fermi level rises through the gap, the defect's charge goes from +2 to 0, then −1, then −2. (+2/0) lies 0.28 eV above the valence-band top and 1.60 eV below the conduction-band bottom. It takes more than one electron at once (negative U), and there the charge +1 lies 0.78 eV higher. (0/−1) lies 1.45 eV above the valence-band top and 0.43 eV below the conduction-band bottom. (−1/−2) lies 1.56 eV above the valence-band top and 0.33 eV below the conduction-band bottom.", "Counting from the valence-band top, the study from r²SCAN+rVV10's energies, in HSE06's gap of 1.5 eV, has (0/−2) at 1.04 eV. That puts (0/−2) 0.47 eV below HSE06's conduction-band bottom.", "At a charge of +2, its nearest Cu (at first 2.59 Å away) moves about 0.6 Å outwards, its nearest Al (at first 2.61 Å away) moves about 0.7 Å outwards, and its 2 nearest Cd (at first 2.81 Å away) move about 0.55 Å outwards. At a charge of 0, its nearest Cu (at first 2.59 Å away) moves about 0.6 Å outwards, its nearest Al (at first 2.61 Å away) moves about 0.35 Å inwards, and its 2 nearest Cd (at first 2.81 Å away) move about 0.8 Å inwards. At a charge of −1, with one unpaired electron and 60% of the atoms' spin on one Al, one Cd and two Te, one Cd atom nearby moves 1.2 Å towards the site, and then has 1 Cd at 2.83 Å, 1 Al at 2.90 Å and 3 Te at 3.03 to 3.20 Å, while one other Cd atom moves 0.6 Å towards the site. At a charge of −2, one Cd atom nearby moves 1.9 Å towards the site, and then has 1 Al at 2.66 Å, 1 Cu at 2.76 Å, 1 Cd at 2.83 Å and 1 Te at 3.03 Å, while one other Cd atom moves 1.6 Å.", "That near the valence-band top, and at so high a charge, (+2/0) may not lie in the gap at all, given the error of the correction for the cell's size.", "The charge −1 is stable by only 0.06 eV, which is within this method's error, so it may not be stable at all."]}, "run_times": {"this_property": ["Our DFT code, r²SCAN DFPT permittivity and Born charges with their ground state (6 atoms, 135 k-points, further k-points of its own for the field's response): 32 s on 16 vCPUs (AMD EPYC).", "Our DFT code, RPA@r²SCAN dielectric matrix at one q-point with its ground state (6 atoms, 4 k-points, 735 empty bands, 150 eV screening cutoff): 12 s on 16 vCPUs (AMD EPYC).", "Our DFT code, DD-RSH-CAM single point (6 atoms, 72 k-points): 71 s on 16 vCPUs (AMD EPYC).", "Our DFT code, DD-RSH-CAM's screened stand-in single point with band energies (6 atoms, 72 k-points, bands at 2 k-points): 2.0 min on 16 vCPUs (AMD EPYC).", "Our DFT code, r²SCAN single point, 2 runs (6 atoms): 11 s (48 k-points) and 22 s (243 k-points) on 4 vCPUs (AMD EPYC).", "Our DFT code, r²SCAN single point with band energies, 3 runs (6 atoms): from 10 s (48 k-points, bands at 5 k-points) to 23 s (48 k-points, bands at 110 k-points) on 4 vCPUs (AMD EPYC), summing to 46 s.", "Our DFT code, HSE06 single point with band energies (6 atoms, 72 k-points, bands at 1 k-point): 59 s on 16 vCPUs (AMD EPYC).", "Our DFT code, r²SCAN DFPT Γ-point phonons, permittivity and Born charges with their ground state (6 atoms, 135 k-points, further k-points of its own for the field's response): 52 s on 16 vCPUs (AMD EPYC).", "pydefect, finite-size charge corrections, 28 runs: 2 to 4 s each on 4 vCPUs, summing to 69 s.", "Its runs, timed or not, include those on the perfect crystal, and the semilocal search for the defect's structures."]}}